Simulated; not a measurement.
{"material": "amorphous Al₅₇B₂₂Ge₁₆Ti₅ oxide", "family": "silicate glasses and oxynitrides", "design": {"base": "Al", "second": "Ti", "second_percent": 5, "third": "Ge", "third_percent": 16, "fourth": "B", "fourth_percent": 22, "nitrogen": 0}, "nominal_atomic_percent": {"Al": 21.88, "B": 8.45, "Ge": 6.14, "O": 61.61, "Ti": 1.92}, "method": "One cell of this glass, which learned potentials quenched from the melt and DFT then relaxed. One cell's values scatter about the glass's. Springs kept the hot anions from pairing. So fast a quench leaves more disorder than a real glass has, and the composition may really crystallise or unmix. VASP then calculated the cells in r²SCAN+rVV10 at one k-point, without spin. A cell counts as relaxed if no force is over 0.15 eV/Å. A learned potential proposes how the ions follow a strain or a field, and directions in which it slides are pinned. That can leave one cell's modulus a fifth too high. The moduli are Voigt's averages, an upper bound. Neighbours are counted within 1.32 times the cation's usual distance to its three nearest anions, and their means are over the cations. The mean bond length averages each kind of bond's median. The formation energy is from the elements' crystals and molecules, whose runs had their own cutoff and k-meshes, with no correction. The electrons' responses are plain r²SCAN's. The spectrum is of independent electrons on a finer mesh, with the empty bands raised by HSE06's shift. Tauc's line is fitted where α is 30,000 to 100,000 per cm, and no gap is given where it ends well below the cells' lowest transitions. The index is at 633 nm, from ε∞ in a finite field, with that spectrum's dispersion.", "check_against_measurements": {"summary": "Against measurements on dense films and bulk glasses of oxides and oxynitrides, this method's mean error, and its root-mean-square error in a change, were: density 1% low and 5% (45 cases); Young's modulus 18% low and 21% (29 cases); index 1% high and 3% (34 cases); dielectric constant κ 3% low and 37% (76 cases); Tauc gap 13% low and 23% (31 cases, and 1 with no value). Over amorphous materials of all sorts, they were 1% high and 2% for 50 bond lengths, and 1% high and 13% for 53 coordination numbers. No formation energy or thermal conductivity was compared.", "properties": {"density": {"bar": "met", "least_change_taken_as_resolved": "12%"}, "Young's modulus": {"bar": "missed, with an error in a change of 21% (23% among films), against a bar of 11% and 64% for predicting no change", "least_change_taken_as_resolved": "26%"}, "refractive index": {"bar": "missed, with an error in a change of 4.1% among films, against a bar of 3.5% and 19% for predicting no change", "least_change_taken_as_resolved": "7%"}, "dielectric constant κ": {"bar": "missed, with an error in a change of 37% (45% among films), against a bar of 15% and 90% for predicting no change", "least_change_taken_as_resolved": "57%"}, "Tauc gap": {"bar": "missed, with an error in a change of 23%, against a bar of 9% and 39% for predicting no change", "least_change_taken_as_resolved": "26%"}, "mean bond length": {"bar": "missed, with an error in a change of 2.7% among films, against a bar of 2% and 22% for predicting no change", "least_change_taken_as_resolved": "4%"}, "mean coordination number": {"bar": "missed, with an error in a change of 13% (15% among films), against a bar of 10% and 69% for predicting no change", "least_change_taken_as_resolved": "17%"}}}, "atoms_in_the_cell": {"Al": 22, "B": 8, "Ge": 6, "O": 61, "Ti": 2}, "density_g_per_cm3": 3.126, "youngs_modulus_gpa": 104.667, "mean_coordination": 4.184, "mean_bond_length_angstrom": 1.734, "formation_energy_ev_per_atom": -2.795, "static_dielectric_constant": 7.9, "refractive_index": 1.681, "tauc_gap_ev": 4.307, "bulk_modulus_gpa": 72.863, "shear_modulus_gpa": 41.515, "electronic_dielectric_constant": 2.772, "hse06_gap_between_levels_at_gamma_ev": 4.492, "failures": [], "structure_from_the_learned_potential": {"cubic_cell_side_angstrom": 10.518, "positions_angstrom": {"Al": [[10.135, 0.906, 10.269], [2.887, 3.934, 2.122], [3.451, 6.977, 9.402], [1.153, 5.229, 8.163], [9.264, 5.997, 9.244], [4.133, 4.631, 7.613], [8.566, 3.594, 9.964], [7.168, 4.729, 7.188], [4.062, 4.378, 4.488], [9.483, 5.744, 4.959], [10.465, 2.366, 7.669], [4.338, 9.806, 2.422], [5.166, 0.19, 5.523], [0.028, 8.002, 6.848], [8.377, 5.989, 1.709], [3.231, 1.336, 4.158], [5.332, 7.269, 1.565], [3.186, 9.024, 7.234], [8.067, 8.391, 5.875], [2.21, 9.584, 0.196], [2.628, 2.468, 6.693], [8.102, 8.998, 8.711]], "B": [[1.934, 0.462, 8.562], [0.02, 2.648, 1.895], [4.703, 4.853, 0.183], [4.633, 2.876, 9.19], [6.265, 9.773, 0.299], [0.674, 4.473, 0.392], [8.378, 2.125, 3.586], [6.334, 1.684, 10.517]], "Ge": [[7.522, 1.977, 6.248], [6.924, 5.785, 4.136], [1.133, 9.38, 3.155], [8.581, 10.019, 3.307], [0.595, 3.22, 4.269], [3.076, 7.018, 3.902]], "O": [[9.244, 1.98, 6.536], [5.6, 5.612, 7.245], [9.566, 7.426, 5.409], [6.974, 8.103, 7.309], [6.628, 9.293, 9.637], [0.264, 5.083, 9.735], [3.7, 2.895, 8.208], [1.6, 2.119, 5.12], [4.65, 6.301, 0.152], [1.266, 3.024, 2.612], [1.26, 0.315, 9.761], [1.418, 1.292, 7.614], [10.432, 1.411, 1.368], [9.85, 6.877, 1.394], [4.874, 0.331, 3.756], [2.29, 7.985, 10.089], [5.724, 4.603, 4.164], [0.395, 4.786, 4.909], [8.588, 5.527, 3.415], [1.084, 3.679, 7.388], [2.85, 5.594, 8.444], [2.986, 5.333, 3.33], [7.672, 9.578, 4.662], [1.632, 8.551, 6.711], [6.583, 3.112, 7.158], [4.114, 7.906, 2.745], [10.469, 6.469, 7.781], [8.446, 4.643, 8.394], [9.623, 2.764, 3.302], [5.154, 1.83, 9.794], [10.244, 10.033, 3.907], [6.412, 0.54, 0.723], [3.435, 10.332, 1.074], [7.309, 2.588, 10.513], [9.222, 10.003, 9.909], [0.802, 9.264, 1.388], [8.255, 5.201, 0.178], [7.983, 5.219, 5.729], [4.526, 9.147, 6.041], [4.988, 4.254, 9.467], [8.43, 9.016, 1.897], [5.678, 8.966, 1.294], [6.596, 0.545, 6.43], [7.601, 2.572, 4.572], [1.507, 7.75, 3.736], [4.211, 7.787, 8.057], [9.186, 9.089, 7.245], [6.638, 7.291, 4.992], [10.168, 3.74, 1.009], [3.069, 10.292, 8.426], [3.953, 6.617, 5.338], [4.444, 4.155, 1.257], [2.514, 10.342, 3.516], [8.814, 7.623, 9.638], [6.684, 6.42, 2.249], [1.951, 4.522, 0.727], [3.606, 2.932, 3.477], [3.775, 1.281, 5.867], [8.071, 1.083, 2.793], [9.751, 2.333, 9.285], [3.46, 4.024, 6.082]], "Ti": [[9.65, 8.494, 0.685], [5.396, 7.467, 6.574]]}}, "structure_relaxed_by_dft": {"cubic_cell_side_angstrom": 10.513, "positions_angstrom": {"Al": [[10.147, 0.907, 10.274], [2.894, 3.925, 2.114], [3.433, 6.976, 9.392], [1.144, 5.237, 8.135], [9.256, 5.996, 9.236], [4.131, 4.64, 7.603], [8.566, 3.588, 9.952], [7.168, 4.727, 7.181], [4.073, 4.33, 4.473], [9.484, 5.764, 4.961], [10.471, 2.367, 7.661], [4.343, 9.776, 2.43], [5.18, 0.182, 5.527], [0.024, 8.019, 6.836], [8.376, 5.983, 1.702], [3.24, 1.318, 4.16], [5.32, 7.255, 1.57], [3.196, 9.015, 7.231], [8.055, 8.415, 5.875], [2.194, 9.567, 0.2], [2.637, 2.463, 6.689], [8.09, 9.007, 8.703]], "B": [[1.945, 0.456, 8.552], [0.032, 2.663, 1.9], [4.701, 4.862, 0.185], [4.614, 2.875, 9.187], [6.254, 9.779, 0.313], [0.685, 4.464, 0.373], [8.376, 2.124, 3.59], [6.32, 1.687, 0.018]], "Ge": [[7.517, 1.964, 6.263], [6.928, 5.792, 4.137], [1.12, 9.375, 3.16], [8.56, 10.015, 3.29], [0.599, 3.235, 4.289], [3.062, 7.0, 3.916]], "O": [[9.247, 1.976, 6.531], [5.603, 5.609, 7.242], [9.551, 7.449, 5.406], [6.966, 8.113, 7.306], [6.631, 9.332, 9.634], [0.27, 5.088, 9.715], [3.687, 2.896, 8.197], [1.616, 2.121, 5.118], [4.63, 6.312, 0.147], [1.27, 3.061, 2.626], [1.265, 0.302, 9.754], [1.424, 1.295, 7.61], [10.458, 1.419, 1.374], [9.857, 6.865, 1.366], [4.876, 0.302, 3.765], [2.253, 7.974, 10.069], [5.729, 4.604, 4.182], [0.406, 4.814, 4.92], [8.602, 5.55, 3.411], [1.088, 3.68, 7.372], [2.839, 5.602, 8.417], [2.993, 5.311, 3.344], [7.642, 9.591, 4.651], [1.636, 8.549, 6.713], [6.569, 3.115, 7.152], [4.111, 7.885, 2.76], [10.457, 6.479, 7.767], [8.449, 4.631, 8.381], [9.62, 2.778, 3.316], [5.141, 1.833, 9.796], [10.222, 10.031, 3.908], [6.37, 0.549, 0.762], [3.433, 10.285, 1.079], [7.316, 2.568, 10.492], [9.232, 9.998, 9.907], [0.789, 9.258, 1.392], [8.249, 5.194, 0.171], [7.986, 5.224, 5.726], [4.533, 9.142, 6.047], [4.961, 4.26, 9.457], [8.415, 8.994, 1.886], [5.675, 8.945, 1.298], [6.595, 0.525, 6.473], [7.582, 2.542, 4.579], [1.487, 7.735, 3.74], [4.212, 7.781, 8.06], [9.18, 9.104, 7.242], [6.638, 7.302, 4.999], [10.166, 3.749, 1.006], [3.083, 10.287, 8.414], [3.933, 6.636, 5.367], [4.458, 4.172, 1.269], [2.505, 10.333, 3.518], [8.789, 7.618, 9.619], [6.678, 6.407, 2.247], [1.972, 4.482, 0.691], [3.625, 2.901, 3.458], [3.792, 1.278, 5.865], [8.091, 1.093, 2.768], [9.763, 2.331, 9.281], [3.473, 4.016, 6.072]], "Ti": [[9.639, 8.487, 0.666], [5.396, 7.46, 6.562]]}}, "run_times": ["melt and quench on the learned potential PET-MAD-S 1.6 (with VASP's single points, to correct its pressure), 6 runs (99 atoms): 4,800 to 5,317 s each on 4 vCPUs (AMD EPYC, Intel Xeon).", "r²SCAN+rVV10 relaxation in VASP, 6 runs (99 atoms): 466 to 760 s each on 16 vCPUs (AMD EPYC, Intel Xeon).", "r²SCAN response to a field in VASP, 4 runs (99 atoms): 667 to 1,610 s each on 16 vCPUs (AMD EPYC, Intel Xeon).", "r²SCAN+rVV10 force constants in VASP, 4 runs (99 atoms): 957 to 1,251 s each on 16 vCPUs (AMD EPYC).", "r²SCAN+rVV10 elastic constants in VASP, 6 runs (99 atoms): 1,141 to 2,626 s each on 16 vCPUs (AMD EPYC).", "HSE06 levels in VASP, 4 runs (99 atoms): 121 to 271 s each on 16 vCPUs (AMD EPYC, Intel Xeon).", "r²SCAN optical spectrum in VASP, 4 runs (99 atoms): 378 to 623 s each on 16 vCPUs (AMD EPYC, Intel Xeon)."]}